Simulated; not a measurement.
{"formula": "YMo6S8", "space_group": "R-3", "property": "electric field gradients and quadrupole couplings", "method": {"name": "r²SCAN", "program": "dft", "known_error": "In our tests on 74 crystals, 83 quadrupole couplings of various elements lay typically 10% from the measured ones, and within 25% four times in five, though small ones can be far off."}, "notes": ["The gradients are for atoms at rest. Vzz is the tensor's principal value of largest size. A coupling is the size of eQVzz/h, for the isotope's tabulated quadrupole moment Q (Stone, IAEA, INDC(NDS)-0833, 2021). A site's number counts its element's sites in the structure's order."], "caution": "Some of these results are doubtful; see the notes after them.", "values": {"sites": {"Y": {"Vzz_1e21_V_per_m2": -10.7, "asymmetry": 0.0}, "Mo": {"Vzz_1e21_V_per_m2": 3.64, "asymmetry": 0.78, "isotope": "95Mo", "quadrupole_coupling_size_MHz": 1.94, "highest_NQR_line_MHz": 0.531}, "S1": {"Vzz_1e21_V_per_m2": 1.13, "asymmetry": 0.0, "Vzz_axis": "along c", "isotope": "33S", "quadrupole_coupling_size_MHz": 1.9, "highest_NQR_line_MHz": 0.95}, "S2": {"Vzz_1e21_V_per_m2": -3.7, "asymmetry": 0.29, "Vzz_axis": "at 57° to its shortest bond (to Mo)", "isotope": "33S", "quadrupole_coupling_size_MHz": 6.21, "highest_NQR_line_MHz": 3.15}}}, "structure": {"cell": {"a": 9.142, "c": 11.314}, "sites": [["Y", "3a", 0, 0, 0], ["Mo", "18f", 0.0177, 0.1753, 0.4023], ["S", "6c", 0, 0, 0.2382], ["S", "18f", 0.0013, 0.622, 0.7488]], "relaxed_in": "r²SCAN", "starting_structure": "a calculated one from the Materials Project"}, "ground_state": {"method": "r²SCAN", "program": "dft", "energy_above_hull_meV_per_atom": 0, "magnetic_order": "none"}, "notes_on_the_results": {"notes": ["By Löwdin's projections, S1's p orbital along the axis of Vzz holds 1.49 electrons, and the two across it 1.53 each on average; S2's p orbital along the axis of Vzz holds 1.58 electrons, and the two across it 1.50 each on average. These counts move charge from anions to cations, so they compare only between sites with like neighbours, and to about 0.03 electron. So small an imbalance says little about the gradient.", "At Y and Mo, a coarser mesh of k-points may change the gradient by up to a quarter, or by 0.04 × 10²¹ V/m² where it is small.", "The remaining notes are on the crystal's structure and ground state.", "The ground state's Fermi level lies about 0.2 eV below a gap of about 1.1 eV, with 1 hole between them for every 15 atoms."]}, "run_times": {"this_property": ["r²SCAN single point with electric field gradients, 2 runs (15 atoms): 5 s (432 k-points) and 7 s (686 k-points) on 16 vCPUs (AMD EPYC).", "r²SCAN single point (15 atoms, 432 k-points): 7 s on 16 vCPUs (AMD EPYC).", "Together these used 5.1 vCPU-minutes."]}}